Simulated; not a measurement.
{"material": "amorphous Ta₀.₆Si₀.₄O₂.₃ on GaN", "family": "amorphous insulators on GaN and silicon carbide", "design": {"channel": "GaN", "host": "Ta", "guest": "Si", "share": 0.4, "nitrogen": 0}, "what": "band alignment of amorphous Ta₀.₆Si₀.₄O₂.₃ on GaN(0001)", "method": "The line-up is the mean of 10 stacks in r²SCAN, and the insulator's edges are the median of 6 vibrating cells in dielectric-dependent PBE0. All were quenched with the learned potential PET-MAD. The channel's edges are HSE06's, with spin–orbit coupling. The code is our DFT code, but for the channel's lattice and spin–orbit shift and the permittivity, which are VASP's. The interfaces are abrupt, with no interlayer. A stack has a gap if r²SCAN gives it over 0.3 eV at its one k-point. The others are averaged in, and the barriers are unsound if they are the majority. The optical permittivity is from r²SCAN in VASP.", "check_against_measurements": {"summary": "Barriers for holes were compared with 18 photoemission values from three groups, mostly of simple oxides on GaN. A change of insulator within one group's values was 0.63 eV off, against 1.03 eV for predicting no change, but among the metal oxides alone it was hardly better than predicting no change. Barriers for electrons failed the same check (1.6 eV off, no better than no change), and oxynitrides, the interface's own dipole and the other properties are unchecked.", "properties": {"barrier for holes": {"bar": "missed, with an error in a change of 0.63 eV, where 0.5 was allowed and predicting no change gives 1.03", "least_change_taken_as_resolved": "0.65 eV"}}, "failed": {"barrier for electrons": "an error in a change of 1.63 eV, against a bar of 0.50 and 1.60 for predicting no change"}}, "known_limit": "Against 12 measured cases on GaN and SiC, ten of this method's conduction edges were within about 0.8 eV, as often high as low. MgO's was about 3 eV too low, and that of an oxide of Al and Ti 1.5 eV too high. So a change in the barrier for electrons between insulators was no better than predicting none.", "caveats": ["By our own rule, a cell is partly crystallised if its cations' strongest Bragg peak is over half a perfect crystal's. Glassy ones have 0.15 to 0.4 of it, and some lie between.", "The hybrid's gaps of these glasses can miss those of real films by about 2 eV either way. Silica's is 9.9 eV against a measured 8.9 (Afanas'ev and Stesmans, 2000), and MgO's barriers on GaN are 2.3 eV for holes and 0.1 for electrons, against a measured 1.2 and 2.8 (Supardan and colleagues, 2019)."], "against_photoemission": "This very pair wasn't compared. In the check's Ta₂O₅ on GaN, the insulator's conduction edge over the channel's valence edge is 0.78 eV above one group's measured value, and the barrier for holes is 0.44 eV above one group's measured value. This design may miss by another amount.", "percent_of_stacks_with_a_gap": 100.0, "channel_gap_ev": 3.154, "values": {"electron_barrier_ev": 1.824, "hole_barrier_ev": 1.401, "insulator_gap_ev": 6.379, "density_g_cm3": 5.042, "optical_permittivity": 3.119}, "standard_errors_of_sampling": {"electron_barrier_ev": 0.141, "hole_barrier_ev": 0.142, "insulator_gap_ev": 0.055, "density_g_cm3": 0.036, "optical_permittivity": 0.009}, "partly_crystallised_but_counted_with_the_rest": {"stacks": "0 of 10", "cells_of_the_glass": "0 of 6"}, "definitions": "The barrier for holes is the channel's valence edge less the insulator's, and that for electrons is the insulator's conduction edge less the channel's. By our own rule, the glass's valence edge passes over one filled level for every 20 anions, which in oxides usually puts it 0.2 to 0.7 eV under the highest, and with nitrogen can put it further. Its conduction edge passes over up to as many empty levels that are spread over fewer than ten atoms.", "run_times": ["r²SCAN and HSE06 on the channel's crystal in our DFT code (4 atoms): 11 s on 16 vCPUs (Intel Xeon).", "melt, quench and vibrations of the glass with PET-MAD, 6 runs (99 atoms): 1,942 to 2,043 s each on 4 vCPUs (AMD EPYC).", "r²SCAN relaxation of the glass in our DFT code, 6 runs (99 atoms): 217 to 488 s each on 16 vCPUs (AMD EPYC, Intel Xeon).", "levels of the glass in our DFT code, once with HSE06 and twice with dielectric-dependent PBE0, 6 runs (99 atoms): 219 to 528 s each on 16 vCPUs (AMD EPYC, Intel Xeon).", "melt and quench of the insulator on the channel with PET-MAD, 10 runs (286 atoms): 1,138 to 2,515 s each on 16 vCPUs (AMD EPYC).", "r²SCAN relaxation of the stack in our DFT code, 10 runs (376 atoms): 406 to 1,459 s each on 16 vCPUs (AMD EPYC, Intel Xeon)."]}